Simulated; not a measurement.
{"formula": "BaSiO3", "space_group": "P2_12_12_1", "property": "Pockels effect", "method": {"name": "r²SCAN perturbation theory for χ⁽²⁾, the Raman tensors, the Born charges and the vibrations at Γ, in a clamped cell at 0 K and at low optical frequency", "program": "The DFT code, with our own scripts for combining those by Veithen, Gonze and Ghosez's formula", "known_error": "In our tests on ten bulk crystals with gaps over 1.5 eV in r²SCAN, a main entry was typically 16% from the measured one and 0.6 to 1.3 times it, but three or four times off against films of AlN and GaN, and other entries were rougher."}, "notes": ["r is in Voigt's notation, with x, y and z along a, b and c. Symmetry gives the entries that aren't listed, and all change sign in the inverted crystal.", "Each largest value is over all polarisations of the light and directions of the field. The field's sense, which isn't given, is the one that makes r positive, and its parts' signs follow that.", "A field E changes the refractive index n by −n³rE/2.", "The remaining notes are on the crystal's structure and ground state.", "A real form can lie above another if it is made at high pressure or temperature. DFT can also misrank two forms, as r²SCAN puts rutile above anatase, and hcp Co above bcc.", "The gap in r²SCAN is typically 20 to 30% too narrow, by our tests."], "caution": "Some of these results are doubtful; see the notes after them.", "structure": {"cell": {"a": 4.589, "b": 5.617, "c": 12.473}, "sites": [["Ba", "4a", 0.2292, 0.1868, 0.1425], ["Si", "4a", 0.176, 0.8005, 0.9266], ["O", "4a", 0.177, 0.28, 0.5433], ["O", "4a", 0.2413, 0.0762, 0.9041], ["O", "4a", 0.2435, 0.6142, 0.8328]], "relaxed_in": "r²SCAN", "starting_structure": "a calculated one from the Materials Project"}, "values": {"largest_r_pm_per_V": 1.35, "largest_n3r_pm_per_V": 6.44, "largest_n3r_over_the_permittivity_along_the_field_pm_per_V": 0.4, "of_the_largest_r": {"light_polarised": "at θ = 90° from z and φ = 45° from x", "field": "along c", "electrons_part_pm_per_V": 0.1, "ions_part_pm_per_V": 1.24, "clamped_permittivity_along_the_field": 16.0, "vibrations_that_give_most": [{"frequency_cm-1": 99, "part_pm_per_V": 0.56, "kinetic_energy": "56% on O, 30% on Ba and 14% on Si"}, {"frequency_cm-1": 41, "part_pm_per_V": 0.54, "kinetic_energy": "59% on Ba, 26% on O and 15% on Si"}, {"frequency_cm-1": 195, "part_pm_per_V": -0.31, "kinetic_energy": "81% on O"}]}, "r_pm_per_V": {"r63": -1.35, "r41": -0.27, "r52": -0.05}, "electrons_parts_pm_per_V": {"r63": -0.1, "r41": -0.1, "r52": -0.1}, "ions_parts_pm_per_V": {"r63": -1.24, "r41": -0.17, "r52": 0.05}, "refractive_indices_for_light_polarised": {"along a": 1.687, "along b": 1.683, "along c": 1.688}}, "measured": ["Measured: refractive index 1.67."], "ground_state": {"method": "r²SCAN", "program": "dft", "energy_above_hull_meV_per_atom": 15, "magnetic_order": "none"}, "notes_on_the_results": {"notes": ["The electrons' response keeps r²SCAN's own gap, which is about 5.4 eV on its k-mesh, though a mesh can miss the band edges. The cell is clamped, as above its acoustic resonances, so the part that a piezoelectric strain adds is left out.", "An error of 0.06 eV/Å² in the force constants could change the largest r by up to about 0.19 pm/V.", "The product n³r is largest for about the same light and field as r.", "The ratio of n³r to the clamped permittivity along the field is largest for about the same light and field as r.", "The remaining notes are on the crystal's structure and ground state.", "The crystal lies 15 meV per atom above another structure of this formula, one from the Materials Project in space group C2/c."]}, "run_times": {"this_property": ["r²SCAN DFPT Raman tensors and χ⁽²⁾ with their ground state (20 atoms, 24 k-points, 48-point k-mesh for the field's response in a reduced basis): 10 min on 16 vCPUs (AMD EPYC).", "r²SCAN DFPT Γ-point phonons, permittivity and Born charges with their ground state (20 atoms, 32 k-points): 8.9 min on 16 vCPUs (AMD EPYC).", "Together these used 5.1 vCPU-hours."]}}